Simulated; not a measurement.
{"formula": "Mn2VO3(PO4)", "space_group": "Cm", "property": "surface energy and band edges", "of": {"face": "(1 1 1)", "terminations": ["O, with MnO at 1.22 Å beneath it as cut", "O, with MnO at 1.38 Å beneath it as cut"]}, "method": {"name": "r²SCAN+U (U = 1.7 eV on Mn and 1 eV on V) on a slab", "program": "dft"}, "notes": ["The cut isn't flat, but goes round some atoms.", "The cut breaks 14.4 Mn–O (2.07 to 2.25 Å) bonds per nm², for the two new faces together.", "The slab's two sides differ, so its energy and stress are their means, and any pair of numbers is in the order of the terminations.", "With a U, the d or f electrons at a face may have several states, and no other was sought.", "The slab is bare and stoichiometric. A learned potential (PET-OMat) chose its cut.", "The remaining notes are on the crystal's structure and ground state.", "In our tests on oxides of divalent Mn or Ni, the gap in r²SCAN with a U was mostly too narrow, by up to 1.8 eV.", "r²SCAN+U can choose the wrong magnetic order, or give one to a crystal that really has none."], "caution": "Some of these results are doubtful; see the notes after them.", "structure": {"cell": {"a": 6.581, "b": 8.641, "c": 4.781, "beta": 102.82}, "sites": [["Mn", "4b", 0, 0.1919, 0], ["V", "2a", 0.2712, 0, 0.5934], ["P", "2a", 0.7306, 0, 0.4071], ["O", "2a", 0.1245, 0, 0.2522], ["O", "2a", 0.5298, 0, 0.5276], ["O", "2a", 0.9106, 0, 0.6767], ["O", "4b", 0.2325, 0.3537, 0.2259], ["O", "4b", 0.2649, 0.1647, 0.7868]], "relaxed_in": "r²SCAN+U (U = 1.7 eV on Mn and 1 eV on V)", "starting_structure": "a calculated one from the Materials Project", "slab": {"atoms": 66, "thickness_A": 19.1, "surface_cell": {"a": 5.43, "b": 7.7, "gamma": 84.0}}}, "values": {"mean_surface_energy_J_per_m2": null, "ionisation_energy_eV": null, "electron_affinity_eV": null}, "ground_state": {"method": "r²SCAN+U", "program": "dft", "energy_above_hull_meV_per_atom": 0, "magnetic_order": "ferromagnetic"}, "notes_on_the_results": {"notes": ["As cut, the slab has an electric field inside, from a polar cut or from charge that passes between its sides, and it wasn't relaxed. Another termination of this face needn't have one. Such a field tilts a slab's levels, and makes its energy depend on its thickness. So its figures are unreliable, and none is given as a value."], "on_the_method": {"known_error": "None applies, since it gives no value."}}, "run_times": {"this_property": ["The learned potential PET-OMat, first guess at the structure, which DFT may not use (11 atoms): 10 s on 4 vCPUs (AMD EPYC).", "The learned potential PET-OMat, screening and relaxations of candidate slabs, 5 runs (at most 96 atoms): from 81 s (1 face) to 7.6 min (13 faces) on 16 vCPUs, summing to 16 min.", "r²SCAN+U single point, 15 runs (spin-polarised): from 20 s (22 atoms, 72 k-points) to 9.6 min (110 atoms, 63 k-points, cell with vacuum) on 16 vCPUs (AMD EPYC), summing to 39 min.", "r²SCAN+U single point, 5 runs (spin-polarised): from 23 s (11 atoms, 96 k-points) to 40 s (33 atoms, 6 k-points, cell with vacuum) on 4 vCPUs (AMD EPYC), summing to 2.3 min.", "r²SCAN+U relaxation in a fixed cell, 4 runs (spin-polarised, cell with vacuum): from 29 s (33 atoms, 12 k-points, 5 steps) to 2.8 min (110 atoms, 6 k-points, 8 steps) on 16 vCPUs (AMD EPYC), summing to 6.3 min.", "r²SCAN+U single point with band energies, 2 runs (20 k-points, spin-polarised, cell with vacuum): 2.1 min (55 atoms, bands at 29 k-points) and 7.2 min (110 atoms, bands at 16 k-points) on 16 vCPUs (AMD EPYC).", "r²SCAN+U single point with band energies (11 atoms, 75 k-points, bands at 1 k-point, spin-polarised): 14 s on 4 vCPUs (AMD EPYC).", "HSE06 single point with band energies (11 atoms, 75 k-points, bands at 4 k-points, spin-polarised): 37 s on 16 vCPUs (AMD EPYC).", "HSE06 single point, 2 runs (6 k-points, spin-polarised, cell with vacuum): 84 s (33 atoms) and 5.7 min (66 atoms) on 16 vCPUs (AMD EPYC).", "Together these used 21 vCPU-hours.", "These runs were for 5 cuts of its faces together."]}}